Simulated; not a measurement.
{"formula": "C12H5Cl5", "space_group": "P-1", "property": "effective masses", "method": {"name": "r²SCAN+rVV10 without spin–orbit coupling or phonons, as the bare bands' conductivity masses, averaged over each edge's carriers at 300 K", "program": "The DFT code and BoltzTraP2 26.3.1"}, "notes": ["A carrier's mass is the harmonic mean over directions.", "The distance to the next band is the least at one k-point, among the states within 0.1 eV of the edge.", "Coordinates of k are in the reciprocal axes of the conventional cell.", "The remaining notes are on the crystal's structure and ground state.", "In a crystal of molecules, the gap in r²SCAN+rVV10 was typically 35 to 45% narrower than by G₀W₀ in our tests."], "caution": "Some of these results are doubtful; see the notes after them.", "values": {"electron_mass_mₑ": 2.6, "electron_masses_by_direction_mₑ": {"at 5° from [1−1−1]": 1.1, "at 23° from a": 4.6, "at 26° from b": 19}, "electron_density_of_states_mass_mₑ": 3.6, "effective_density_of_conduction_states_at_300_K_per_cm3": 1.7e+20, "conduction_bottom_at": "zone-boundary point k = (0.5, 0.5, 0.5)", "distance_to_the_next_conduction_band_eV": 0.11, "hole_mass_mₑ": 5.1, "hole_masses_by_direction_mₑ": {"along [011]": 2.7, "at 2° from the normal to the bc plane": 5.7, "at 24° from [01−1]": 22}, "hole_density_of_states_mass_mₑ": 6.3, "effective_density_of_valence_states_at_300_K_per_cm3": 4e+20, "valence_top_at": "near k = (−0.03, 0.27, 0.31)", "distance_to_the_next_valence_band_eV": 0.03}, "structure": {"cell": {"a": 6.651, "b": 7.866, "c": 11.992, "alpha": 89.87, "beta": 76.73, "gamma": 84.56}, "sites": [["C", "2i", 0.0493, 0.1875, 0.2838], ["C", "2i", 0.0487, 0.2269, 0.4855], ["C", "2i", 0.1399, 0.1183, 0.1666], ["C", "2i", 0.1432, 0.1586, 0.3762], ["C", "2i", 0.1441, 0.677, 0.4974], ["C", "2i", 0.1414, 0.7129, 0.6959], ["C", "2i", 0.1581, 0.2301, 0.075], ["C", "2i", 0.1921, 0.9431, 0.1459], ["C", "2i", 0.2289, 0.1648, 0.9641], ["C", "2i", 0.2386, 0.6472, 0.5882], ["C", "2i", 0.2591, 0.8832, 0.0336], ["C", "2i", 0.2797, -0.0085, 0.9411], ["H", "2i", 0.1178, 0.366, 0.0901], ["H", "2i", 0.1754, 0.8543, 0.2156], ["H", "2i", 0.2162, 0.6893, 0.7667], ["H", "2i", 0.3348, 0.9428, 0.8542], ["H", "2i", 0.388, 0.5732, 0.5745], ["Cl", "2i", 0.1708, 0.199, 0.5964], ["Cl", "2i", 0.2533, 0.3024, 0.8497], ["Cl", "2i", 0.2664, 0.5932, 0.3633], ["Cl", "2i", 0.3155, 0.6656, 0.0061], ["Cl", "2i", 0.3838, 0.0449, 0.357]], "relaxed_in": "r²SCAN+rVV10", "starting_structure": "a measured one from the Crystallography Open Database"}, "ground_state": {"method": "r²SCAN+rVV10", "program": "dft", "energy_above_hull_meV_per_atom": 226, "magnetic_order": "none"}, "notes_on_the_results": {"notes": ["The remaining notes are on the crystal's structure and ground state.", "Its volume ends 5% smaller than in the measured structure from which it began. The calculation leaves out thermal and zero-point expansion."], "on_the_method": {"known_error": "We have no test on crystals of molecules or on bands as narrow as its holes', whose masses depend strongly on the functional, and whose real carriers often hop as small polarons."}}, "run_times": {"this_property": ["r²SCAN+rVV10 single point with band energies, 6 runs (44 atoms, 18 k-points): from 5 s (bands at 1 k-point) to 87 s (bands at 320 k-points) on 16 vCPUs, summing to 3.7 min.", "BoltzTraP2, band interpolation and Boltzmann transport (44 atoms, 9 bands, 574 irreducible k-points): 7 s on 4 vCPUs (AMD EPYC).", "Together these used 60 vCPU-minutes."]}}